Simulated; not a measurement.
{"formula": "Co4SnS8", "space_group": "F-43m", "property": "elastic stiffness", "method": {"name": "r²SCAN, from the stresses under strains of about 1% with the atoms relaxed, at 0 K", "program": "dft", "known_error": "In our tests of r²SCAN on semiconductors and insulators without moments, the bulk modulus was typically 6% from the measured one (167 crystals), and the shear modulus 4%, mostly too high (57)."}, "notes": ["The constants are the independent ones, in Voigt's notation.", "The first three moduli are a polycrystal's, as Hill's means of Reuss's and Voigt's bounds, and they give the sound speeds and the Debye temperature. The hydrostatic bulk modulus is a single crystal's, in the limit of zero pressure. The minimum conductivity is Cahill's estimate of what vibrations alone would carry in the same solid fully disordered, at high temperature, and isn't the crystal's.", "An elastically stable crystal can still have unstable vibrations.", "The values leave out spin–orbit coupling."], "structure": {"cell": {"a": 9.742}, "sites": [["Co", "16e", 0.3808, 0.3808, 0.3808], ["Sn", "4a", 0, 0, 0], ["S", "16e", 0.1429, 0.1429, 0.1429], ["S", "16e", 0.6075, 0.6075, 0.6075]], "relaxed_in": "r²SCAN", "starting_structure": "a calculated one from the Alexandria database"}, "values": {"bulk_modulus_GPa": 81.8, "shear_modulus_GPa": 40.2, "young_modulus_GPa": 104, "poisson_ratio": 0.29, "elastically_stable": true, "elastic_constants_GPa": {"C11": 117, "C12": 64.3, "C44": 53.5}, "density_g_per_cm3": 4.39, "hydrostatic_bulk_modulus_GPa": 81.8, "bulk_modulus_bounds_GPa": [81.8, 81.8], "shear_modulus_bounds_GPa": [37.8, 42.6], "universal_anisotropy_index": 0.64, "bulk_over_shear_modulus": 2.03, "young_moduli_along_x_y_z_GPa": [71.1, 71.1, 71.1], "linear_compressibilities_along_x_y_z_per_TPa": [4.07, 4.07, 4.07], "longitudinal_sound_speed_km_per_s": 5.55, "transverse_sound_speed_km_per_s": 3.03, "mean_sound_speed_km_per_s": 3.38, "debye_temperature_K": 385, "minimum_lattice_thermal_conductivity_W_per_m_K": 0.95}, "ground_state": {"method": "r²SCAN", "program": "dft", "energy_above_hull_meV_per_atom": 48, "magnetic_order": "none"}, "notes_on_the_results": {"notes": ["The remaining notes are on the crystal's structure and ground state.", "At its size, the gap in r²SCAN is typically 20 to 40% too narrow, by our tests, and can be under half the real one."]}, "run_times": {"this_property": ["r²SCAN relaxation in a fixed cell for the elastic constants, 3 runs (13 atoms, 6×6×6 k-mesh): from 8 s (1 step) to 32 s (4 steps) on 16 vCPUs (AMD EPYC), summing to 64 s."]}}